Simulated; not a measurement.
{"formula": "Al2CTe", "space_group": "I-42d", "property": "relaxed structure and formation energy", "method": {"name": "r²SCAN", "program": "dft", "known_error": "On compounds other than oxides and halides in our tests, it missed measured formation enthalpies by 0.06 eV per atom and volumes by 1.6% on average. Its competing phases and elements may have used any of our builds. Put on one zero, their energies agreed within 0.13 meV per atom in nine of ten, but about one magnetic run in fifty ended in another state."}, "notes": ["A learned potential took the relaxation's first steps, and DFT finished it. No distortion of lower symmetry was looked for, except any that an order of spins or orbitals brings, so the crystal may be unstable against one.", "The values with spin–orbit coupling rest on a further run, with no atom moved. All the others leave it out.", "The hull is built from a list of measured and predicted phases of these elements, in the same method. Most of those were relaxed by a learned potential and then loosely by DFT, which in a few left the potential's cell as it was.", "Our list of phases has no other structure of this formula, so none was compared.", "With spin–orbit coupling a gap in r²SCAN is usually too narrow, so it needn't be nearer the real one than the gap without."], "caution": "Some of these results are doubtful; see the notes after them.", "values": {"formation_energy_eV_per_atom": -0.259, "energy_above_hull_meV_per_atom": 103, "cohesive_energy_eV_per_atom": 4.53, "band_gap_eV": 1.08, "gap_is_direct": true, "least_direct_gap_eV": 1.08, "density_g_per_cm3": 4.31, "volume_Å3_per_atom": 18.67, "magnetic_order": "none", "formation_energy_with_spin_orbit_eV_per_atom": -0.254, "band_gap_with_spin_orbit_eV": 0.97, "least_direct_gap_with_spin_orbit_eV": 0.97, "dimensions_of_bonding": 3, "is_polar": false, "nearest_neighbours_Å": {"Al–C": 1.99, "Al–Te": 2.72}, "neighbours": {"Al": "2 C at 1.99 Å (137° apart) and 2 Te at 2.72 Å [AlC₂Te₂, with angles of 86, 103, 109 and 137°]", "C": "4 Al at 1.99 Å", "Te": "4 Al at 2.72 Å"}, "shortest_distances_of_other_pairs_Å": {"Al–Al": 3.1}, "lowest_mixture_of_other_formulas": [{"formula": "Al4C3", "space_group": "R-3m", "share_of_atoms": 0.583, "formation_energy_eV_per_atom": -0.22, "structure_is_from": "the Materials Project"}, {"formula": "Al2Te3", "space_group": "P2_1/c", "share_of_atoms": 0.417, "formation_energy_eV_per_atom": -0.562, "structure_is_from": "the Materials Project"}], "energy_above_that_mixture_meV_per_atom": 103}, "structure": {"cell": {"a": 5.453, "c": 10.042}, "sites": [["Al", "8d", 0.1352, 0.25, 0.125], ["C", "4a", 0, 0, 0], ["Te", "4b", 0, 0, 0.5]], "relaxed_in": "r²SCAN", "before_relaxation": {"source": "a calculated one from the Alexandria database", "space_group": "I-42d", "cell": {"a": 5.491, "c": 10.057}, "sites": [["Al", "8d", 0.1338, 0.25, 0.125], ["C", "4a", 0, 0, 0], ["Te", "4b", 0, 0, 0.5]]}}, "notes_on_the_results": {"notes": ["Through its 2 C and 2 Te, Al shares corners with 12 Al (Al–C/Te–Al 102 to 125°).", "The formation energy is relative to fcc Al, graphite and trigonal Te.", "No moments survive from a start with parallel spins.", "The band gap is direct, at Γ.", "Without spin–orbit coupling, a narrow gap in r²SCAN of a compound of Sb, Te, Hg or Tl can be too wide as well as too narrow."]}, "run_times": {"relaxation_and_ground_state": ["The learned potential PET-MAD, first guess at the structure, which DFT may not use (8 atoms): 17 s on 4 vCPUs (AMD EPYC).", "r²SCAN single point, 3 runs (8 atoms): from 5 s (36 k-points) to 16 s (75 k-points, spin-polarised) on 4 vCPUs, summing to 28 s.", "r²SCAN relaxation (8 atoms, 75 k-points, 5 steps): 5 s on 4 vCPUs (Intel Xeon Platinum 8559C).", "r²SCAN single point with band energies, 3 runs (8 atoms, 75 k-points): from 4 s (bands at 13 k-points) to 6 s (bands at 10 k-points) on 4 vCPUs, summing to 16 s.", "r²SCAN+SOC single point with band energies, 2 runs (8 atoms, 36 k-points): 7 s (bands at 8 k-points) and 27 s (with a search for the band edges over many further k-points) on 4 vCPUs.", "Together these used 6.7 vCPU-minutes."]}}